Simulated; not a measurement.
{"formula": "GdHg3", "space_group": "P6_3/mmc", "property": "relaxed structure and formation energy", "method": {"name": "r²SCAN", "program": "our DFT code", "known_error": "On alloys and other crystals with few anions or none in our tests, it missed measured formation enthalpies by 0.05 eV per atom and volumes by 1.5% on average. Its competing phases and elements may have used one too. Put on one zero, their energies agreed within 0.13 meV per atom in nine of ten, but about one magnetic run in fifty ended in another state."}, "notes": ["A learned potential took the relaxation's first steps, and DFT finished it. No distortion of lower symmetry was looked for, except any that an order of spins or orbitals brings, so the crystal may be unstable against one.", "The values with spin–orbit coupling rest on a further run, with no atom moved and the spins started along c. All the others leave it out. In our tests on six compounds, our DFT code and VASP differed by 0.01 eV per atom on average in the coupling's effect on the formation energy.", "The hull is built from a list of measured and predicted phases of these elements, in the same method. Most of those were relaxed by a learned potential and then loosely by DFT, which in a few left the potential's cell as it was.", "The states at the Fermi level are averaged over about 0.1 eV.", "r²SCAN can choose the wrong magnetic order in a metal."], "caution": "Some of these results are doubtful; see the notes after them.", "values": {"formation_energy_eV_per_atom": -0.412, "energy_above_hull_meV_per_atom": 0, "cohesive_energy_eV_per_atom": 1.76, "band_gap_eV": 0.0, "states_at_fermi_level_per_eV_per_atom": 0.48, "unenhanced_sommerfeld_coefficient_mJ_per_K2_per_mol_of_atoms": 1.14, "density_g_per_cm3": 13.23, "volume_Å3_per_atom": 23.82, "magnetic_order": "antiferromagnetic", "kind_of_order_is_decided_in_this_method": true, "net_moment_μB_per_formula_unit": 0.0, "formation_energy_with_spin_orbit_eV_per_atom": -0.467, "band_gap_with_spin_orbit_eV": 0.0, "states_at_fermi_level_with_spin_orbit_per_eV_per_atom": 0.51, "dimensions_of_bonding": 3, "is_polar": false, "nearest_neighbours_Å": {"Hg–Hg": 3.13, "Gd–Hg": 3.16}, "neighbours": {"Gd": "12 Hg (6 at 3.16 and 6 at 3.33 Å) [anticuboctahedron]", "Hg": "8 Hg (4 at 3.13, 2 at 3.28 and 2 at 3.37 Å) and 4 Gd (2 at 3.16 and 2 at 3.33 Å) [anticuboctahedron]"}, "lowest_mixture_of_other_formulas": [{"formula": "GdHg5", "space_group": "Cmmm", "share_of_atoms": 0.5, "formation_energy_eV_per_atom": -0.265, "structure_is_from": "Alexandria"}, {"formula": "GdHg2", "space_group": "P6/mmm", "share_of_atoms": 0.5, "formation_energy_eV_per_atom": -0.491, "structure_is_by_analogy": true}], "energy_above_that_mixture_meV_per_atom": -34}, "structure": {"cell": {"a": 6.653, "c": 4.973}, "sites": [["Gd", "2c", "1/3", "2/3", 0.25], ["Hg", "6h", 0.8355, 0.671, 0.25]], "relaxed_in": "r²SCAN", "before_relaxation": {"source": "a calculated one from the Materials Project", "space_group": "P6_3/mmc", "cell": {"a": 6.664, "c": 4.989}, "sites": [["Gd", "2c", "1/3", "2/3", 0.25], ["Hg", "6h", 0.836, 0.672, 0.25]]}}, "notes_on_the_results": {"notes": ["The formation energy is relative to ferromagnetic hcp Gd and solid Hg.", "Learned potentials relaxed some other structures of this formula and put them higher, and DFT didn't calculate them, so one may still be lower. The nearest is in space group Fm-3m, and is estimated to lie about 45 meV per atom higher.", "The relaxed crystal is itself among the listed phases, one from the Materials Project, and the Materials Project or the COD lists a sample in its space group."]}, "run_times": {"relaxation_and_ground_state": ["Our DFT code, r²SCAN single point, 9 runs (spin-polarised): from 17 s (8 atoms, 288 k-points, light settings) to 61 s (8 atoms, 640 k-points) on 4 vCPUs, summing to 4.8 min.", "Our DFT code, r²SCAN relaxation (8 atoms, 288 k-points, spin-polarised, 5 steps): 9 s on 16 vCPUs (AMD EPYC).", "Our DFT code, r²SCAN relaxation, 2 runs (8 atoms, 640 k-points, spin-polarised): 76 s (4 steps) and 3.5 min (5 steps) on 4 vCPUs (Intel Xeon).", "Our DFT code, r²SCAN single point with band energies (8 atoms, 640 k-points, bands at 116 k-points, spin-polarised): 2.5 min on 4 vCPUs (Intel Xeon Platinum 8488C).", "Our DFT code, r²SCAN single point with density of states (8 atoms, 150 k-points, 1,200-point k-mesh for the density of states, spin-polarised): 32 s on 4 vCPUs (Intel Xeon 6975P-C).", "Our DFT code, r²SCAN+SOC single point with density of states (8 atoms, 150 k-points, 1,200-point k-mesh for the density of states): 25 min on 4 vCPUs (Intel Xeon 6975P-C).", "Together these used 2.6 vCPU-hours."]}}